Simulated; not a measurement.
{"formula": "C10H22Cl2CuN2", "space_group": "C2", "property": "band gap", "method": {"name": "HSE06, without phonons or spin–orbit coupling", "program": "dft", "known_error": "In our tests on 44 magnetic insulators of 3d metals, HSE06 missed the measured gap, mostly an edge of absorption, by 0.7 eV on average, and was usually too wide."}, "notes": ["Whether the gap is direct is judged in the zone of the magnetic cell, which is twice as large as the crystal's primitive cell and folds its bands.", "Excitations within a partly filled d shell can absorb light far below this gap.", "The remaining notes are on the crystal's structure and ground state.", "r²SCAN binds monovalent Cu in halides too weakly against divalent Cu and the metal, by 0.3 to 0.5 eV for each Cu atom in our tests against measurement. So it makes the real CuCl, CuBr and CuI unstable, and halides with less Cu too stable.", "r²SCAN+rVV10 can choose the wrong magnetic order, or give one to a crystal that really has none."], "values": {"band_gap_eV": 3.02, "gap_type": "indirect", "least_direct_gap_eV": 3.07, "sizes_of_the_largest_moments_within_atomic_spheres_μB": {"Cu": 0.63}}, "structure": {"cell": {"a": 8.407, "b": 10.489, "c": 7.911, "beta": 117.52}, "sites": [["N", "4c", 0.1155, -0.001, 0.1946], ["H", "4c", 0.0242, 0.2434, 0.2628], ["H", "4c", 0.024, 0.9069, 0.367], ["H", "4c", 0.0982, 0.0662, 0.4373], ["H", "4c", 0.1127, 0.0374, 0.7641], ["H", "4c", 0.1152, 0.4457, 0.1696], ["H", "4c", 0.1189, 0.4759, 0.7626], ["H", "4c", 0.1396, 0.5526, 0.5737], ["H", "4c", 0.1952, 0.1189, 0.0379], ["H", "4c", 0.1939, 0.3602, 0.0318], ["H", "4c", 0.177, 0.3852, 0.608], ["H", "4c", 0.2554, 0.2404, 0.328], ["Cu", "2a", 0, 0.8536, 0], ["C", "4c", 0.0245, 0.0031, 0.3158], ["C", "4c", 0.0935, 0.3594, 0.0844], ["C", "4c", 0.0922, 0.1207, 0.0863], ["C", "4c", 0.1212, 0.241, 0.2064], ["C", "4c", 0.1922, 0.4764, 0.6796], ["Cl", "4c", 0.0972, 0.703, 0.23]], "relaxed_in": "r²SCAN+rVV10", "starting_structure": "a measured one from the Crystallography Open Database"}, "ground_state": {"method": "r²SCAN+rVV10", "program": "dft", "energy_above_hull_meV_per_atom": 134, "band_gap_eV": 1.32, "magnetic_order": "antiferromagnetic"}, "notes_on_the_results": {"notes": ["The remaining notes are on the crystal's structure and ground state.", "Its volume ends 7% smaller than in the measured structure from which it began. The calculation leaves out thermal and zero-point expansion."]}, "run_times": {"this_property": ["HSE06 single point with band energies (74 atoms, 16 k-points, bands at 6 k-points, spin-polarised): 3.8 min on 32 vCPUs (Intel Xeon)."]}}